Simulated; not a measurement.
{"formula": "EuHgPb", "space_group": "P6_3mc", "property": "band gap", "method": {"name": "HSE06, without phonons or spin–orbit coupling", "program": "dft", "known_error": "In our tests HSE06 closed several narrow gaps, of up to 0.3 eV, and an optical one of 0.75 eV. A zero can also be false where the real crystal has a lower symmetry."}, "notes": ["The remaining notes are on the crystal's structure and ground state.", "r²SCAN puts Eu's filled 4f levels too high, which narrows the gap of a compound of divalent Eu or closes it, and its volume can be 5% too small.", "r²SCAN can choose the wrong magnetic order in a metal."], "caution": "The crystal's structure or ground state is in some doubt; see the notes after the results.", "values": {"band_gap_eV": 0.0}, "structure": {"cell": {"a": 5.019, "c": 8.026}, "sites": [["Eu", "2a", 0, 0, 0], ["Hg", "2b", "1/3", "2/3", 0.1895], ["Pb", "2b", "1/3", "2/3", 0.7851]], "relaxed_in": "r²SCAN", "starting_structure": "a calculated one from the Materials Project"}, "ground_state": {"method": "r²SCAN", "program": "dft", "energy_above_hull_meV_per_atom": 0, "band_gap_eV": 0.0, "band_gap_with_spin_orbit_eV": 0.0, "magnetic_order": "antiferromagnetic", "kind_of_order_is_decided_in_this_method": false}, "notes_on_the_results": {"notes": ["The valence and conduction bands overlap, by at least 0.48 eV.", "The remaining notes are on the crystal's structure and ground state.", "Learned potentials relaxed some other structures of this formula and put them higher, and DFT didn't calculate them, so one may still be lower.", "The magnetic order is undecided, since the lowest states are too close to rank with confidence.", "Spin–orbit coupling takes the ground state's density of states at the Fermi level from 0.17 to 0.23 per eV per atom."]}, "run_times": {"this_property": ["HSE06 single point with band energies, 2 runs (24 atoms, 18 k-points, bands at 9 k-points, spin-polarised): 26 to 31 min each on 32 vCPUs (AMD EPYC).", "PBEsol+U single point, 2 runs (24 atoms, 6 k-points, spin-polarised): 21 to 25 s each on 4 vCPUs (AMD EPYC).", "PBEsol+U search for the lowest filling of the orbitals (24 atoms, 6 k-points, spin-polarised, light settings): 3.2 min on 4 vCPUs (AMD EPYC).", "Together these used 31 vCPU-hours."]}}